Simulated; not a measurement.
{"material": "amorphous SiO₂/largely crystalline HfO₂ with an oxide layer of W", "family": "dipole layers between amorphous silica and largely crystalline hafnia", "design": {"dopant": "W", "codopant": null, "share": 50}, "added_cations_1e14_per_cm2": {"W": 7.26}, "method": "Learned potentials made this structure. NEP89 quenched the two films, and PET-MAD relaxed them, and then, with every mass set to 25 u, melted the middle of the stack at 5000 K, held it at 3200 K for 4.5 ps, cooled it to 1400 K in 9 ps and then to 100 K, and relaxed it. r²SCAN at 500 eV (PAW, Γ point, dipole correction) then relaxed it for up to 12 steps, towards 0.12 eV/Å. Atoms tagged 0 stayed where the potentials put them, and those tagged 2 moved as one body. The undoped stacks' and crystalline oxides' values were calculated beforehand in the DFT code, with the same PAW files. A threshold shift is the vacuum step of a blank, which is the same stack with a layer of HfO₂, less this stack's.", "check_against_measurements": "This method missed its check: for six elements, differences between mean shifts were 0.32 V off, where 0.25 was allowed and predicting no change gives 0.44. That supports a large change's direction, and not its size. The other quantities are unchecked. No measured shift was compared for W.", "limits": "There is no silicon channel, gate metal or fixed charge, and the layer was put at the interface by hand. The potentials have no explicit long-range electrostatics. PET-MAD's energies favour large dipoles more than r²SCAN's do, so it probably exaggerates differences between layers. The slab's free faces can set its gap. The melt's height is fixed by an assumed volume for each oxide, which the added thickness mostly repeats.", "note": "This is one small glass. Its step scatters from glass to glass by 0.6 to 1.2 V, depending on the layer, so only the mean of many is a prediction. A state's shares are as the DFT code divides it among the atoms, and another division would give other shares.", "zero_of_the_shifts": "The blank only adds HfO₂ to HfO₂, which should shift nothing, yet its vacuum step lies 0.26 ± 0.05 V from that of the stack with no layer, for an unknown cause. So the zero of these shifts is unsure by about that much, and those from the blank were mostly more negative than the measured ones. This layer's mean shift is negative from the blank and positive from the stack with no layer, so the calculation doesn't show which way it moves a threshold.", "threshold_shift_of_all_cells_V": {"mean": -0.239, "standard_error": 0.08, "cells": 127, "mean_from_the_stack_with_no_layer": 0.022}, "r2SCAN": {"vacuum_step_hafnia_less_silica_eV": -0.038, "slab_gap_eV": 2.103, "highest_filled_state_shares": {"O": 0.94, "Si": 0.0, "Hf": 0.05, "W": 0.0}, "lowest_empty_state_shares": {"O": 0.38, "Si": 0.02, "Hf": 0.01, "W": 0.59}, "threshold_shift_V": -0.928, "largest_force_left_eV_per_angstrom": 0.105, "dopants": {"W": {"effective_coordination_number": 4.34, "oxygen_bond_angstrom": 1.822, "share_of_its_oxygens_on_Si": 0.32, "share_of_its_oxygens_on_Hf": 0.41}}, "Si_O_Si_bridges": 42, "oxygens_on_one_Si": 12, "O_O_bonds": 0}, "HSE06_on_that_structure": {"vacuum_step_hafnia_less_silica_eV": -0.039, "slab_gap_eV": 3.117}, "structure_from_the_learned_potentials": {"cell_angstrom": [10.5, 10.5, 31.0], "elements": "O Si Si Si O O O Si O O O O O O O Si O O Si Si O O Si O O Si O O Si O Si O Si O Si O O O Si O O O O O Si Si O O O Si O O O O Si O O Si O O O O O Si O Si O Si Si Si O O O O Hf O O O Hf Hf O Hf O Hf Hf O O Hf O O O O Hf O O O O Hf Hf O O O Hf O O Hf O O O O Hf O Hf Hf O O Hf Hf Hf O O O O O O O O O Hf O O Hf Hf Hf Hf O O O O Hf O O O O O O O O W O O O O O O O O W O W W O O O O W O W O O O O O W O W", "tags": "00010101100101010011101101110001011110000001000010010101011110101100010112121211111222221212111212222222112122211212121121221211112122121122211111111111111111111111111111111111", "positions_angstrom": [[7.743, 0.365, 5.807], [9.655, 6.299, 8.426], [7.18, 1.645, 6.682], [7.881, 6.383, 10.905], [1.966, 5.513, 6.009], [2.642, 3.988, 9.916], [10.245, 7.582, 7.641], [2.596, 9.125, 10.528], [2.587, 10.46, 11.476], [6.762, 8.245, 5.613], [7.498, 1.3, 8.26], [9.391, 2.786, 9.494], [8.402, 5.485, 7.775], [6.268, 0.491, 21.853], [0.429, 5.288, 8.347], [1.983, 0.106, 12.986], [3.124, 0.401, 7.034], [3.268, 7.054, 7.771], [0.204, 8.527, 12.166], [4.357, 5.81, 14.124], [6.61, 7.359, 11.167], [9.973, 4.476, 6.056], [4.976, 7.135, 11.22], [4.652, 6.434, 12.655], [5.882, 6.712, 7.6], [10.241, 5.738, 12.58], [9.16, 8.736, 11.694], [7.296, 10.027, 10.344], [1.796, 0.036, 7.903], [5.55, 1.588, 6.483], [4.544, 6.226, 8.358], [1.297, 8.262, 11.0], [3.195, 3.532, 8.45], [9.039, 6.795, 9.837], [1.74, 3.842, 11.245], [4.208, 3.178, 19.316], [0.626, 5.053, 11.412], [1.057, 1.199, 8.798], [6.973, 10.341, 8.809], [4.412, 6.795, 5.473], [4.245, 4.676, 7.976], [9.366, 8.758, 5.621], [4.045, 2.17, 8.559], [7.269, 4.946, 10.37], [7.913, 9.271, 6.202], [8.308, 4.665, 6.378], [7.144, 5.593, 5.574], [2.264, 9.379, 8.949], [2.766, 6.176, 14.446], [2.872, 6.86, 6.194], [5.365, 10.351, 8.451], [4.655, 6.198, 9.955], [7.734, 9.245, 7.85], [4.022, 8.422, 10.921], [6.051, 6.814, 5.988], [0.917, 2.459, 11.089], [7.751, 3.126, 6.352], [8.518, 10.196, 11.385], [0.535, 9.871, 12.987], [2.827, 9.857, 14.159], [9.173, 10.294, 15.504], [1.903, 3.441, 7.438], [8.681, 5.975, 12.256], [0.908, 4.65, 6.915], [2.654, 3.834, 12.574], [2.827, 10.488, 15.67], [0.64, 10.018, 6.932], [0.274, 8.526, 6.441], [4.538, 0.976, 7.601], [0.061, 1.714, 9.96], [1.712, 7.989, 5.803], [9.702, 0.524, 10.65], [2.903, 5.728, 19.929], [2.295, 5.803, 23.706], [0.046, 2.299, 21.447], [10.268, 2.308, 23.499], [9.086, 3.737, 21.189], [2.296, 9.304, 23.708], [4.789, 2.439, 21.371], [4.363, 5.966, 21.542], [7.927, 6.257, 15.998], [7.431, 4.286, 20.3], [0.511, 2.577, 19.513], [3.761, 9.302, 25.106], [6.426, 0.56, 24.004], [7.541, 2.311, 23.706], [5.013, 5.809, 23.522], [6.426, 7.557, 24.004], [9.117, 0.827, 21.254], [5.056, 0.556, 25.478], [3.764, 4.045, 21.791], [7.872, 4.06, 25.523], [7.52, 0.311, 20.294], [9.594, 8.345, 17.511], [0.988, 4.112, 21.873], [7.538, 9.309, 23.709], [5.579, 0.587, 17.87], [3.761, 2.302, 25.106], [9.018, 2.308, 25.087], [10.31, 7.558, 25.453], [7.87, 0.56, 25.522], [10.266, 5.807, 23.499], [3.76, 5.803, 25.104], [5.013, 9.308, 23.523], [5.403, 6.356, 15.255], [7.029, 2.065, 17.696], [2.613, 7.552, 25.522], [7.625, 6.273, 18.424], [2.613, 4.053, 25.522], [5.056, 7.554, 25.479], [1.181, 0.553, 23.987], [4.304, 5.459, 17.461], [10.4, 9.473, 21.196], [1.181, 4.053, 23.984], [5.768, 5.741, 20.075], [2.613, 0.552, 25.527], [10.315, 5.652, 21.232], [9.018, 5.807, 25.086], [10.238, 10.215, 17.518], [1.803, 4.0, 17.952], [10.312, 4.054, 25.455], [8.479, 8.933, 20.544], [10.309, 0.557, 25.454], [5.056, 4.056, 25.48], [6.077, 7.62, 21.873], [5.014, 2.31, 23.523], [6.638, 2.284, 19.772], [6.37, 3.852, 21.881], [4.578, 9.415, 21.43], [3.504, 7.768, 21.607], [2.296, 2.301, 23.708], [9.558, 6.43, 17.474], [1.18, 7.554, 23.984], [9.017, 9.307, 25.086], [7.102, 7.44, 20.17], [7.54, 5.808, 23.707], [0.504, 7.537, 21.613], [3.785, 0.713, 21.268], [7.871, 7.557, 25.521], [6.426, 4.058, 24.005], [10.266, 9.307, 23.499], [1.039, 0.544, 21.901], [8.338, 6.109, 20.993], [10.286, 5.476, 19.124], [0.362, 9.983, 19.352], [10.225, 4.574, 16.531], [8.629, 3.182, 12.22], [6.58, 9.563, 14.976], [3.43, 2.646, 13.938], [4.587, 1.781, 13.063], [8.548, 3.449, 18.452], [8.27, 0.619, 18.28], [0.991, 6.619, 16.455], [2.134, 3.845, 15.479], [3.446, 1.52, 15.504], [0.014, 4.913, 13.959], [0.283, 7.194, 13.062], [1.286, 5.34, 15.221], [1.462, 10.346, 16.486], [3.335, 4.579, 18.663], [7.959, 3.243, 10.648], [7.174, 1.731, 15.65], [6.639, 2.158, 10.688], [3.631, 9.243, 19.15], [6.039, 9.289, 19.775], [7.723, 0.289, 14.668], [1.854, 1.637, 13.461], [4.907, 9.382, 17.99], [10.297, 1.909, 17.054], [5.725, 7.766, 17.6], [8.016, 0.345, 12.803], [6.468, 4.202, 17.085], [4.494, 4.196, 14.284], [10.369, 3.364, 18.01], [3.934, 9.553, 16.454], [6.387, 5.972, 16.844]]}, "structure_after_r2SCAN": {"cell_angstrom": [10.5, 10.5, 31.0], "elements": "O Si Si Si O O O Si O O O O O O O Si O O Si Si O O Si O O Si O O Si O Si O Si O Si O O O Si O O O O O Si Si O O O Si O O O O Si O O Si O O O O O Si O Si O Si Si Si O O O O Hf O O O Hf Hf O Hf O Hf Hf O O Hf O O O O Hf O O O O Hf Hf O O O Hf O O Hf O O O O Hf O Hf Hf O O Hf Hf Hf O O O O O O O O O Hf O O Hf Hf Hf Hf O O O O Hf O O O O O O O O W O O O O O O O O W O W W O O O O W O W O O O O O W O W", "tags": "00010101100101010011101101110001011110000001000010010101011110101100010112121211111222221212111212222222112122211212121121221211112122121122211111111111111111111111111111111111", "positions_angstrom": [[7.743, 0.365, 5.807], [9.655, 6.299, 8.426], [7.18, 1.645, 6.682], [7.929, 6.377, 10.915], [1.966, 5.513, 6.009], [2.651, 4.014, 9.892], [10.245, 7.582, 7.641], [2.675, 9.146, 10.512], [2.649, 10.505, 11.406], [6.762, 8.245, 5.613], [7.498, 1.3, 8.26], [9.402, 2.798, 9.494], [8.402, 5.485, 7.775], [6.787, 0.776, 21.726], [0.429, 5.288, 8.347], [2.12, 0.133, 12.946], [3.124, 0.401, 7.034], [3.268, 7.054, 7.771], [0.322, 8.537, 12.172], [4.581, 5.837, 14.094], [6.69, 7.399, 11.113], [9.973, 4.476, 6.056], [5.058, 7.18, 11.188], [4.792, 6.489, 12.62], [5.882, 6.712, 7.6], [10.309, 5.754, 12.555], [9.289, 8.733, 11.654], [7.354, 10.025, 10.332], [1.796, 0.036, 7.903], [5.55, 1.588, 6.483], [4.544, 6.226, 8.358], [1.428, 8.238, 11.029], [3.195, 3.532, 8.45], [9.075, 6.79, 9.84], [1.757, 3.876, 11.224], [4.571, 3.393, 19.209], [0.644, 5.092, 11.336], [1.057, 1.199, 8.798], [6.973, 10.341, 8.809], [4.412, 6.795, 5.473], [4.245, 4.676, 7.976], [9.366, 8.758, 5.621], [4.045, 2.17, 8.559], [7.286, 4.954, 10.397], [7.913, 9.271, 6.202], [8.308, 4.665, 6.378], [7.144, 5.593, 5.574], [2.264, 9.379, 8.949], [3.016, 6.206, 14.46], [2.872, 6.86, 6.194], [5.365, 10.351, 8.451], [4.689, 6.224, 9.947], [7.734, 9.245, 7.85], [4.124, 8.477, 10.872], [6.051, 6.814, 5.988], [0.941, 2.487, 11.079], [7.751, 3.126, 6.352], [8.601, 10.172, 11.355], [0.683, 9.87, 12.987], [3.069, 9.879, 14.029], [9.61, 10.419, 15.408], [1.903, 3.441, 7.438], [8.738, 5.978, 12.262], [0.908, 4.65, 6.915], [2.694, 3.897, 12.526], [3.179, 10.489, 15.546], [0.64, 10.018, 6.932], [0.274, 8.526, 6.441], [4.538, 0.976, 7.601], [0.082, 1.74, 9.959], [1.712, 7.989, 5.803], [9.759, 0.524, 10.625], [3.308, 5.93, 19.876], [2.832, 6.092, 23.579], [0.551, 2.573, 21.342], [10.805, 2.597, 23.372], [9.604, 4.014, 21.022], [2.833, 9.593, 23.582], [5.318, 2.704, 21.248], [4.824, 6.228, 21.453], [8.294, 6.469, 15.879], [7.945, 4.572, 20.148], [1.128, 2.842, 19.417], [4.298, 9.591, 24.979], [6.963, 0.848, 23.877], [8.078, 2.599, 23.58], [5.55, 6.097, 23.395], [6.963, 7.846, 23.878], [9.624, 1.119, 21.089], [5.593, 0.845, 25.352], [4.29, 4.299, 21.696], [8.408, 4.348, 25.396], [8.022, 0.544, 20.175], [9.857, 8.505, 17.558], [1.489, 4.395, 21.751], [8.075, 9.598, 23.582], [6.014, 0.795, 17.657], [4.298, 2.591, 24.979], [9.555, 2.596, 24.96], [10.847, 7.847, 25.327], [8.407, 0.849, 25.395], [10.804, 6.096, 23.372], [4.297, 6.091, 24.977], [5.55, 9.597, 23.396], [5.722, 6.363, 15.146], [7.46, 2.287, 17.582], [3.15, 7.841, 25.396], [8.025, 6.268, 18.349], [3.15, 4.342, 25.395], [5.594, 7.843, 25.352], [1.718, 0.842, 23.86], [4.795, 5.712, 17.453], [10.878, 9.737, 21.099], [1.718, 4.341, 23.857], [6.215, 6.015, 20.016], [3.15, 0.841, 25.4], [10.81, 5.925, 21.109], [9.555, 6.095, 24.96], [10.637, 10.339, 17.448], [2.232, 4.342, 17.738], [10.848, 4.343, 25.328], [8.946, 9.198, 20.466], [10.846, 0.846, 25.328], [5.594, 4.345, 25.354], [6.602, 7.932, 21.737], [5.551, 2.598, 23.396], [7.063, 2.538, 19.61], [6.915, 4.114, 21.741], [5.105, 9.685, 21.321], [4.001, 8.061, 21.47], [2.833, 2.59, 23.582], [9.931, 6.603, 17.384], [1.718, 7.842, 23.858], [9.554, 9.596, 24.96], [7.561, 7.695, 20.022], [8.077, 6.097, 23.58], [0.992, 7.809, 21.483], [4.308, 0.977, 21.16], [8.408, 7.846, 25.394], [6.963, 4.347, 23.878], [10.803, 9.596, 23.372], [1.534, 0.817, 21.77], [8.832, 6.396, 20.845], [10.744, 5.69, 18.993], [0.836, 10.177, 19.236], [10.57, 4.689, 16.425], [8.645, 3.157, 12.237], [6.981, 9.69, 15.2], [3.566, 2.699, 13.83], [4.656, 1.866, 12.84], [9.06, 3.582, 18.342], [8.716, 0.827, 18.154], [1.17, 6.806, 16.193], [2.326, 3.846, 15.307], [3.724, 1.544, 15.352], [0.182, 4.882, 13.869], [0.355, 7.198, 13.062], [1.461, 5.363, 15.119], [1.846, 10.314, 16.396], [3.747, 4.822, 18.58], [7.977, 3.245, 10.668], [7.644, 1.9, 15.525], [6.665, 2.158, 10.664], [4.106, 9.494, 18.94], [6.517, 9.548, 19.602], [8.096, 0.372, 14.668], [1.981, 1.656, 13.426], [5.392, 9.58, 17.802], [10.861, 2.033, 17.025], [6.258, 7.933, 17.504], [8.149, 0.312, 12.78], [6.886, 4.33, 16.933], [4.697, 4.217, 14.149], [10.871, 3.518, 17.938], [4.381, 9.634, 16.267], [6.776, 6.118, 16.728]]}, "run_times": ["melt and quench of 2 cells with the learned potential PET-MAD, 64 runs (176 atoms): 2,266 to 5,828 s each on 4 vCPUs (AMD EPYC, Intel Xeon).", "r²SCAN relaxation, 126 runs (176 atoms): 113 to 816 s each on 16 vCPUs (AMD EPYC, Intel Xeon).", "HSE06 single point, 4 runs (176 atoms): 574 to 992 s each on 16 vCPUs (AMD EPYC, Intel Xeon).", "r²SCAN relaxation (176 atoms): 554 s on 16 vCPUs (AMD EPYC)."]}